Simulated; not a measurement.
{"material": "amorphous Ge₃₅Sb₃₂S₃₃", "nominal_atomic_percent": {"Ge": 35.0, "S": 33.0, "Sb": 32.0}, "how_its_cells_were_made": "A learned potential (a NEP) cooled 6 melts of about 100 atoms (starting temperature 1200 K) at 0.7 K/ps, under 0.3 GPa, and another, PET-MAD, annealed them. VASP, in r²SCAN+rVV10 without spin, then relaxed each glass's atoms and volume at 0 K. The melts were cooled under a load, which was chosen to bring six trial glasses near their measured densities. So fast a quench leaves more disorder than a real glass has, and the composition may really crystallise or unmix.", "cell": "Number 1 of 6. One cell's values scatter about the glass's.", "atoms_in_the_cell": {"Ge": 35, "S": 33, "Sb": 32}, "structure": {"method": "A learned potential's quench, last relaxed in r²SCAN+rVV10 by our DFT code.", "cubic_cell_side_angstrom": 13.966, "positions_angstrom": {"Ge": [[2.88, 9.35, 3.7], [6.14, 10.66, 5.75], [1.43, 12.86, 4.92], [9.64, 8.72, 9.93], [8.39, 1.52, 2.88], [9.43, 1.1, 6.46], [3.95, 12.89, 0.54], [7.24, 10.34, 2.26], [6.53, 1.81, 1.22], [2.92, 1.01, 1.42], [4.44, 11.83, 7.11], [6.25, 13.64, 13.93], [12.32, 13.28, 11.16], [2.64, 10.87, 5.73], [2.54, 7.05, 0.67], [0.78, 6.7, 8.9], [0.17, 3.97, 2.17], [8.12, 11.85, 6.42], [7.98, 12.1, 0.72], [13.39, 9.56, 11.16], [9.6, 13.49, 2.05], [8.48, 5.89, 11.44], [1.54, 0.9, 3.51], [2.46, 3.23, 8.8], [1.53, 5.4, 3.7], [2.38, 9.68, 9.03], [13.89, 5.16, 5.52], [4.83, 7.83, 3.82], [11.53, 7.35, 6.56], [9.36, 9.63, 3.35], [7.73, 13.9, 7.77], [1.84, 13.35, 10.65], [7.66, 9.16, 12.62], [1.37, 2.09, 6.78], [6.44, 7.57, 9.52]], "S": [[2.8, 7.49, 9.29], [8.47, 13.37, 9.84], [10.65, 0.12, 12.38], [12.44, 0.43, 9.2], [8.71, 6.66, 9.15], [5.85, 11.48, 3.64], [3.45, 12.51, 12.27], [12.07, 9.33, 5.46], [9.64, 7.89, 12.23], [10.88, 8.92, 1.86], [11.98, 5.94, 4.67], [4.08, 4.64, 8.12], [11.77, 11.1, 10.7], [1.11, 10.16, 7.28], [8.83, 11.21, 12.85], [0.93, 13.85, 6.95], [12.94, 7.82, 9.78], [13.34, 3.21, 6.53], [13.58, 11.76, 4.06], [4.7, 1.79, 2.57], [13.64, 2.71, 12.65], [4.4, 10.52, 9.02], [6.26, 6.59, 11.65], [7.62, 1.18, 4.98], [0.33, 7.01, 6.75], [0.68, 4.56, 9.47], [9.36, 10.36, 7.54], [1.51, 10.27, 11.02], [7.84, 3.37, 8.87], [0.2, 13.32, 12.38], [7.45, 9.66, 10.29], [13.26, 8.95, 13.3], [2.61, 2.34, 4.94]], "Sb": [[9.7, 12.11, 4.28], [13.02, 1.87, 3.5], [12.36, 5.66, 1.11], [6.34, 8.02, 6.04], [9.86, 3.55, 7.44], [1.92, 5.69, 12.48], [13.08, 5.08, 12.38], [11.76, 10.91, 7.31], [5.45, 1.54, 10.36], [2.77, 1.96, 11.11], [8.96, 7.52, 4.98], [4.05, 4.84, 1.36], [1.75, 3.28, 0.15], [5.84, 12.86, 11.35], [5.16, 0.78, 7.59], [11.95, 0.5, 1.18], [6.17, 8.05, 1.49], [4.21, 8.91, 13.61], [11.67, 10.65, 0.26], [9.07, 1.5, 11.04], [2.68, 10.63, 1.32], [10.04, 3.51, 3.45], [8.41, 5.7, 0.65], [13.74, 12.29, 1.64], [0.87, 7.81, 2.72], [6.28, 4.02, 13.66], [7.81, 5.33, 3.46], [11.41, 2.62, 9.77], [4.2, 5.25, 4.17], [10.42, 3.62, 0.62], [6.07, 3.58, 7.05], [11.65, 13.47, 5.72]]}}, "density": {"method": "The volume that VASP's r²SCAN+rVV10 gave after the learned potential's quench.", "known_error": "It was about 4% under the measured density in 32 chalcogenide glasses and films.", "g_per_cm3": 4.57}, "thermal_conductivity": {"method": "Calculated by the harmonic theory of Allen and Feldman, in r²SCAN+rVV10 without spin, by our plane-wave PAW DFT code. That relaxed the cell's atoms again at its volume, to 0.003 eV/Å, and found its force constants by perturbation theory, at 300 eV and Γ. They were interpolated to 4×4×4 wavevectors. The long-ranged forces of the Born charges are left out in this cell, where the filled and empty levels at that k-point, which may be a defect's, lie within 0.5 eV, and the levels there are smeared by 0.05 eV. A mode's diffusivity sums its couplings to the others by the heat flux, and we gave that sum's delta function a Gaussian's standard deviation of 0.48 meV, which is four spacings of the lower half of the modes. The modes have Bose–Einstein statistics, and the structure is frozen at every temperature. Anharmonicity, the long free paths of sound waves, any electrons' heat and a film's interfaces are left out.", "known_error": "It usually reads low, and it failed its check on changes. For about 35 chalcogenide glasses and films at room temperature, it gave a median of about 0.75 of the measured value, and 0.6 to 1.15 for eight in ten. Most bulk selenides read about 0.7, as did Ge₂Sb₂Te₅, the best-measured film, while one laboratory's films and two Te-rich glasses mostly read high. It followed the changes among bulk Ge–Ga–Se glasses, but among like tellurides it did worse than assuming none. Other temperatures are unchecked, and many such glasses soften or crystallise below 600 K.", "at_300_k_w_per_m_k": 0.171, "along_x_y_and_z_at_300_k_w_per_m_k": [0.18, 0.177, 0.157], "by_temperature_w_per_m_k": {"100 K": 0.151, "150 K": 0.162, "200 K": 0.167, "250 K": 0.17, "300 K": 0.171, "400 K": 0.173, "500 K": 0.174, "600 K": 0.174}}, "run_times": ["r²SCAN+rVV10 relaxation, perturbation theory and Allen–Feldman sums in our DFT code (100 atoms): 655 s on 16 vCPUs (AMD EPYC)."]}